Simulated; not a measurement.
{"material": "amorphous Ta₀.₉Zn₀.₁O₂.₃₅ on 4H-SiC", "family": "amorphous insulators on GaN and silicon carbide", "design": {"channel": "4H-SiC", "host": "Ta", "guest": "Zn", "share": 0.1, "nitrogen": 0}, "what": "one cell of amorphous Ta₀.₉Zn₀.₁O₂.₃₅", "formula": "Ta26Zn3O68", "method": "Quenched from the melt with the learned potential PET-MAD, which also gave the vibrations, and relaxed with its cell in r²SCAN (our DFT code). The gap with vibrations is from one snapshot, so its difference from the gap at rest is noisy. A gap is at Γ. It passes over one filled level for every 20 anions, and up to as many empty ones that are spread over fewer than ten atoms. The optical permittivity is from r²SCAN in VASP.", "check_against_measurements": {"summary": "Barriers for holes were compared with 18 photoemission values from three groups, mostly of simple oxides on GaN. A change of insulator within one group's values was 0.63 eV off, against 1.03 eV for predicting no change, but among the metal oxides alone it was hardly better than predicting no change. Barriers for electrons failed the same check (1.6 eV off, no better than no change), and oxynitrides, the interface's own dipole and the other properties are unchecked.", "properties": {"barrier for holes": {"bar": "missed, with an error in a change of 0.63 eV, where 0.5 was allowed and predicting no change gives 1.03", "least_change_taken_as_resolved": "0.65 eV"}}, "failed": {"barrier for electrons": "an error in a change of 1.63 eV, against a bar of 0.50 and 1.60 for predicting no change"}}, "known_limit": "Against 12 measured cases on GaN and SiC, ten of this method's conduction edges were within about 0.8 eV, as often high as low. MgO's was about 3 eV too low, and that of an oxide of Al and Ti 1.5 eV too high. So a change in the barrier for electrons between insulators was no better than predicting none.", "caveats": ["By our own rule, a cell is partly crystallised if its cations' strongest Bragg peak is over half a perfect crystal's. Glassy ones have 0.15 to 0.4 of it, and some lie between.", "The hybrid's gaps of these glasses can miss those of real films by about 2 eV either way. Silica's is 9.9 eV against a measured 8.9 (Afanas'ev and Stesmans, 2000), and MgO's barriers on GaN are 2.3 eV for holes and 0.1 for electrons, against a measured 1.2 and 2.8 (Supardan and colleagues, 2019)."], "quench_ps": 13.8, "partly_crystallised": false, "density_g_cm3": 6.728, "optical_permittivity_zz": 3.958, "gap_ev": {"r2scan": 3.933, "hse06": 5.001, "dielectric_dependent_pbe0": 5.793, "dielectric_dependent_pbe0_with_vibrations": 5.423}, "cations": {"Ta": {"anions_around": 5.423, "median_bond_angstrom": 1.944}, "Zn": {"anions_around": 4.0, "median_bond_angstrom": 2.0}}, "largest_force_left_ev_angstrom": 0.04, "structure_from_learned_potential": {"lattice_angstrom": [[11.393, 0.0, 0.0], [0.0, 11.393, 0.0], [0.0, 0.0, 11.393]], "sites_fractional": [["O", 0.2469, 0.0075, 0.7733], ["Zn", 0.1472, 0.3176, 0.9406], ["O", 0.9685, 0.4897, 0.5866], ["O", 0.4151, 0.3262, 0.1979], ["Ta", 0.7174, 0.9621, 0.5495], ["O", 0.2013, 0.7711, 0.235], ["O", 0.0762, 0.6082, 0.4041], ["Ta", 0.2443, 0.321, 0.5288], ["O", 0.4591, 0.6923, 0.7019], ["O", 0.2605, 0.6932, 0.9328], ["Ta", 0.9886, 0.1343, 0.6323], ["O", 0.2372, 0.1615, 0.1916], ["O", 0.9492, 0.4612, 0.2537], ["O", 0.7387, 0.6355, 0.0171], ["O", 0.8217, 0.2651, 0.2106], ["Ta", 0.5641, 0.679, 0.0885], ["Ta", 0.59, 0.1322, 0.9467], ["Ta", 0.8547, 0.9849, 0.09], ["O", 0.0655, 0.3855, 0.8169], ["Ta", 0.4412, 0.3882, 0.8768], ["O", 0.5316, 0.282, 0.9873], ["O", 0.3067, 0.6506, 0.5216], ["O", 0.3607, 0.3618, 0.4176], ["Ta", 0.3061, 0.6103, 0.6798], ["O", 0.3119, 0.3572, 0.9891], ["O", 0.0276, 0.2897, 0.0664], ["O", 0.0078, 0.0319, 0.0199], ["O", 0.546, 0.5357, 0.9643], ["O", 0.7213, 0.0628, 0.029], ["O", 0.0674, 0.8773, 0.8329], ["O", 0.1042, 0.2477, 0.6024], ["O", 0.7853, 0.6024, 0.3886], ["Ta", 0.3518, 0.2156, 0.0928], ["O", 0.864, 0.003, 0.6111], ["O", 0.8252, 0.4381, 0.7915], ["O", 0.9483, 0.5207, 0.0291], ["O", 0.8544, 0.2354, 0.6506], ["O", 0.5698, 0.7815, 0.9334], ["O", 0.1946, 0.8397, 0.4711], ["O", 0.6025, 0.4102, 0.8013], ["Ta", 0.9798, 0.4991, 0.7504], ["Ta", 0.135, 0.0319, 0.8963], ["Ta", 0.1145, 0.7258, 0.8513], ["O", 0.3893, 0.972, 0.602], ["O", 0.4159, 0.7635, 0.1059], ["O", 0.3104, 0.5689, 0.3068], ["O", 0.4101, 0.2649, 0.7786], ["O", 0.7015, 0.6317, 0.7842], ["Ta", 0.8999, 0.3789, 0.1169], ["Ta", 0.7022, 0.5049, 0.9098], ["O", 0.5067, 0.5547, 0.1804], ["O", 0.9892, 0.112, 0.4459], ["O", 0.7056, 0.4335, 0.5813], ["O", 0.1232, 0.3678, 0.41], ["O", 0.5831, 0.0474, 0.5746], ["O", 0.9584, 0.6479, 0.8434], ["O", 0.7476, 0.0822, 0.4147], ["Ta", 0.4628, 0.1264, 0.6651], ["Ta", 0.8644, 0.171, 0.35], ["O", 0.6702, 0.866, 0.6881], ["O", 0.8994, 0.6959, 0.1986], ["O", 0.8789, 0.3251, 0.4254], ["Ta", 0.9104, 0.6826, 0.0418], ["O", 0.1001, 0.9982, 0.5979], ["O", 0.7936, 0.9097, 0.2204], ["O", 0.7622, 0.3928, 0.017], ["O", 0.2647, 0.4488, 0.6206], ["Ta", 0.4426, 0.4562, 0.3032], ["O", 0.2187, 0.1606, 0.9627], ["O", 0.1362, 0.596, 0.734], ["O", 0.2286, 0.9292, 0.0181], ["O", 0.9405, 0.0781, 0.2238], ["O", 0.3655, 0.5132, 0.8043], ["O", 0.5123, 0.0609, 0.8176], ["Zn", 0.0805, 0.1398, 0.145], ["O", 0.6962, 0.8378, 0.4428], ["Ta", 0.2152, 0.6852, 0.3817], ["O", 0.6526, 0.7363, 0.2085], ["Ta", 0.7972, 0.7704, 0.3228], ["O", 0.3356, 0.1897, 0.5759], ["O", 0.6973, 0.2046, 0.8371], ["O", 0.241, 0.7737, 0.7183], ["O", 0.9282, 0.8264, 0.3977], ["Ta", 0.5939, 0.7506, 0.7761], ["Ta", 0.7134, 0.3096, 0.7029], ["Zn", 0.0366, 0.9354, 0.4486], ["Ta", 0.2554, 0.7835, 0.0767], ["O", 0.5804, 0.2456, 0.6321], ["Ta", 0.2423, 0.9163, 0.6287], ["O", 0.4591, 0.092, 0.0606], ["O", 0.0297, 0.1145, 0.7934], ["O", 0.6105, 0.3891, 0.3293], ["O", 0.0755, 0.7342, 0.0254], ["Ta", 0.6655, 0.4964, 0.4367], ["O", 0.8605, 0.8461, 0.0035], ["Ta", 0.9889, 0.4542, 0.4159], ["O", 0.52, 0.5622, 0.4363]]}, "structure_after_r2scan": {"lattice_angstrom": [[11.133, -0.126, -0.084], [-0.126, 11.623, -0.081], [-0.084, -0.081, 11.425]], "sites_fractional": [["O", 0.2518, 0.9954, 0.7787], ["Zn", 0.1406, 0.3131, 0.9443], ["O", 0.9694, 0.4817, 0.5858], ["O", 0.4155, 0.3337, 0.193], ["Ta", 0.7189, 0.9613, 0.5531], ["O", 0.204, 0.7682, 0.2355], ["O", 0.0741, 0.6017, 0.4064], ["Ta", 0.252, 0.3207, 0.5226], ["O", 0.4641, 0.6893, 0.7004], ["O", 0.2642, 0.7019, 0.9307], ["Ta", 0.9929, 0.1355, 0.6307], ["O", 0.2387, 0.167, 0.1882], ["O", 0.928, 0.4604, 0.2683], ["O", 0.7403, 0.6294, 0.0185], ["O", 0.8193, 0.2583, 0.2129], ["Ta", 0.561, 0.6772, 0.0834], ["Ta", 0.5877, 0.1352, 0.9449], ["Ta", 0.8516, 0.98, 0.087], ["O", 0.0685, 0.3838, 0.8168], ["Ta", 0.4344, 0.3903, 0.8729], ["O", 0.5243, 0.2823, 0.9802], ["O", 0.3093, 0.66, 0.5196], ["O", 0.3716, 0.3567, 0.4142], ["Ta", 0.3073, 0.6109, 0.6749], ["O", 0.3081, 0.3596, 0.9863], ["O", 0.0245, 0.2924, 0.0727], ["O", 0.0057, 0.0332, 0.0157], ["O", 0.5433, 0.5308, 0.9609], ["O", 0.7212, 0.0576, 0.0202], ["O", 0.0636, 0.8728, 0.8347], ["O", 0.1069, 0.2525, 0.5975], ["O", 0.7704, 0.6247, 0.3997], ["Ta", 0.3542, 0.2191, 0.0886], ["O", 0.8708, 0.0035, 0.6126], ["O", 0.8253, 0.4329, 0.7933], ["O", 0.952, 0.5222, 0.0507], ["O", 0.8556, 0.2329, 0.6528], ["O", 0.5766, 0.7763, 0.9307], ["O", 0.191, 0.8378, 0.4705], ["O", 0.6, 0.4087, 0.7973], ["Ta", 0.9839, 0.4945, 0.7501], ["Ta", 0.1372, 0.0277, 0.8961], ["Ta", 0.1149, 0.7255, 0.8491], ["O", 0.3932, 0.9767, 0.5997], ["O", 0.4197, 0.7693, 0.103], ["O", 0.304, 0.5638, 0.3096], ["O", 0.4017, 0.268, 0.7705], ["O", 0.708, 0.6261, 0.7852], ["Ta", 0.8938, 0.3772, 0.1245], ["Ta", 0.7035, 0.5019, 0.9074], ["O", 0.4959, 0.5602, 0.1761], ["O", 0.9929, 0.1067, 0.4443], ["O", 0.7116, 0.4308, 0.5781], ["O", 0.1326, 0.3634, 0.3996], ["O", 0.5994, 0.0503, 0.6068], ["O", 0.9607, 0.6353, 0.8491], ["O", 0.7444, 0.0799, 0.4201], ["Ta", 0.4605, 0.1326, 0.666], ["Ta", 0.8639, 0.1626, 0.3492], ["O", 0.6839, 0.8545, 0.6844], ["O", 0.899, 0.7039, 0.2092], ["O", 0.8894, 0.3099, 0.4285], ["Ta", 0.9121, 0.6801, 0.0548], ["O", 0.1127, 0.0067, 0.5974], ["O", 0.786, 0.9138, 0.2197], ["O", 0.7595, 0.3926, 0.0189], ["O", 0.2699, 0.4547, 0.607], ["Ta", 0.4416, 0.4599, 0.3001], ["O", 0.2217, 0.1602, 0.9594], ["O", 0.1364, 0.5946, 0.7317], ["O", 0.2281, 0.933, 0.0244], ["O", 0.9406, 0.0737, 0.2219], ["O", 0.3605, 0.5135, 0.8006], ["O", 0.4989, 0.0667, 0.8223], ["Zn", 0.0774, 0.1421, 0.1448], ["O", 0.6761, 0.8483, 0.4367], ["Ta", 0.2133, 0.683, 0.3806], ["O", 0.6518, 0.7346, 0.204], ["Ta", 0.786, 0.7816, 0.327], ["O", 0.3358, 0.1854, 0.5653], ["O", 0.6933, 0.2085, 0.8328], ["O", 0.2387, 0.7711, 0.7145], ["O", 0.9174, 0.8383, 0.4085], ["Ta", 0.6042, 0.7457, 0.7751], ["Ta", 0.7133, 0.309, 0.6993], ["Zn", 0.0434, 0.9393, 0.4468], ["Ta", 0.2544, 0.7888, 0.0774], ["O", 0.5742, 0.2511, 0.6215], ["Ta", 0.2454, 0.914, 0.6272], ["O", 0.464, 0.0986, 0.0667], ["O", 0.0378, 0.1126, 0.7897], ["O", 0.6172, 0.4097, 0.3193], ["O", 0.0784, 0.7335, 0.0258], ["Ta", 0.6642, 0.5056, 0.4421], ["O", 0.8602, 0.8387, 0.0094], ["Ta", 0.9947, 0.4431, 0.4201], ["O", 0.5116, 0.558, 0.445]]}, "run_times": ["r²SCAN and HSE06 on the channel's crystal in our DFT code (8 atoms): 8 s on 16 vCPUs (Intel Xeon).", "melt, quench and vibrations of the glass with PET-MAD, 6 runs (97 atoms): 1,126 to 2,137 s each on 4 vCPUs (AMD EPYC, Intel Xeon).", "r²SCAN relaxation of the glass in our DFT code, 6 runs (97 atoms): 200 to 840 s each on 16 vCPUs (Intel Xeon).", "levels of the glass in our DFT code, once with HSE06 and twice with dielectric-dependent PBE0, 6 runs (97 atoms): 305 to 624 s each on 16 vCPUs (Intel Xeon).", "melt and quench of the insulator on the channel with PET-MAD, 10 runs (277 atoms): 1,338 to 4,144 s each on 16 vCPUs (AMD EPYC).", "r²SCAN relaxation of the stack in our DFT code, 10 runs (373 atoms): 227 to 545 s each on 16 vCPUs (Intel Xeon)."]}